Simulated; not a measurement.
{"material": "amorphous GaLaO₃ on 4H-SiC", "family": "amorphous insulators on GaN and silicon carbide", "design": {"channel": "4H-SiC", "host": "La", "guest": "Ga", "share": 0.5, "nitrogen": 0}, "what": "one periodic stack of amorphous GaLaO₃ and 4H-SiC(0001), with two interfaces", "formula": "Ga19La19C120H24O69Si120", "method": "Quenched from the melt with the learned potential PET-MAD, and partly relaxed in r²SCAN with the channel's inner planes held. The barriers use this stack's line-up, HSE06 edges for the channel, and dielectric-dependent PBE0 edges for the vibrating glass. The channel is two mirrored halves, whose backs are capped with hydrogen and face each other across a gap.", "check_against_measurements": {"summary": "Barriers for holes were compared with 18 photoemission values from three groups, mostly of simple oxides on GaN. A change of insulator within one group's values was 0.63 eV off, against 1.03 eV for predicting no change, but among the metal oxides alone it was hardly better than predicting no change. Barriers for electrons failed the same check (1.6 eV off, no better than no change), and oxynitrides, the interface's own dipole and the other properties are unchecked.", "properties": {"barrier for holes": {"bar": "missed, with an error in a change of 0.63 eV, where 0.5 was allowed and predicting no change gives 1.03", "least_change_taken_as_resolved": "0.65 eV"}}, "failed": {"barrier for electrons": "an error in a change of 1.63 eV, against a bar of 0.50 and 1.60 for predicting no change"}}, "known_limit": "Against 12 measured cases on GaN and SiC, ten of this method's conduction edges were within about 0.8 eV, as often high as low. MgO's was about 3 eV too low, and that of an oxide of Al and Ti 1.5 eV too high. So a change in the barrier for electrons between insulators was no better than predicting none.", "caveats": ["By our own rule, a cell is partly crystallised if its cations' strongest Bragg peak is over half a perfect crystal's. Glassy ones have 0.15 to 0.4 of it, and some lie between.", "The hybrid's gaps of these glasses can miss those of real films by about 2 eV either way. Silica's is 9.9 eV against a measured 8.9 (Afanas'ev and Stesmans, 2000), and MgO's barriers on GaN are 2.3 eV for holes and 0.1 for electrons, against a measured 1.2 and 2.8 (Supardan and colleagues, 2019)."], "quench_ps": 13.8, "partly_crystallised": false, "strongest_bragg_peak_of_the_cations": 0.232, "barriers_ev": {"electrons": -0.295, "holes": 2.434}, "r2scan_gap_at_one_k_point_ev": 1.951, "largest_force_left_ev_angstrom": 0.04, "structure_from_learned_potential": {"lattice_angstrom": [[9.228, 5.328, 0.0], [-9.228, 5.328, 0.0], [0.0, 0.0, 46.073]], "sites_fractional": [["Si", 0.9998, 0.5002, 0.5952], ["Si", 0.1653, 0.8304, 0.5931], ["Si", 0.0019, 0.0019, 0.5935], ["Si", 0.1656, 0.333, 0.5948], ["Si", 0.3355, 0.6687, 0.5947], ["Si", 0.3321, 0.1655, 0.594], ["Si", 0.4939, 0.4957, 0.5955], ["Si", 0.6662, 0.8313, 0.5943], ["Si", 0.5021, 0.0026, 0.5954], ["Si", 0.6668, 0.3376, 0.5963], ["Si", 0.8305, 0.6686, 0.5951], ["Si", 0.8352, 0.1668, 0.5948], ["C", 0.1672, 0.6649, 0.5807], ["C", 0.3332, 0.9992, 0.5812], ["C", 0.1668, 0.1679, 0.5805], ["C", 0.3314, 0.5, 0.5815], ["C", 0.5014, 0.8348, 0.5814], ["C", 0.4991, 0.3328, 0.5814], ["C", 0.6619, 0.6631, 0.5812], ["C", 0.833, 0.999, 0.581], ["C", 0.6687, 0.1701, 0.582], ["C", 0.8341, 0.5027, 0.582], ["C", 0.9992, 0.8336, 0.5809], ["C", 0.0001, 0.3339, 0.5814], ["Si", 0.1666, 0.6659, 0.5399], ["Si", 0.3336, 0.0001, 0.5401], ["Si", 0.1667, 0.167, 0.5398], ["Si", 0.333, 0.5, 0.5403], ["Si", 0.5002, 0.8336, 0.5403], ["Si", 0.5002, 0.3334, 0.5404], ["Si", 0.6654, 0.6655, 0.5403], ["Si", 0.8331, 0.9998, 0.54], ["Si", 0.6671, 0.1676, 0.5407], ["Si", 0.8333, 0.5004, 0.5406], ["Si", 0.9996, 0.8332, 0.5399], ["Si", 0.0, 0.3336, 0.5403], ["C", 0.1667, 0.5, 0.5266], ["C", 0.3333, 0.8333, 0.5266], ["C", 0.1667, 1.0, 0.5266], ["C", 0.3333, 0.3333, 0.5266], ["C", 0.5, 0.6667, 0.5266], ["C", 0.5, 0.1667, 0.5266], ["C", 0.6667, 0.5, 0.5266], ["C", 0.8333, 0.8333, 0.5266], ["C", 0.6667, 1.0, 0.5266], ["C", 0.8333, 0.3333, 0.5266], ["C", 0.0, 0.6667, 0.5266], ["C", 0.0, 0.1667, 0.5266], ["Si", 0.1667, 0.5, 0.4855], ["Si", 0.3333, 0.8333, 0.4855], ["Si", 0.1667, 1.0, 0.4855], ["Si", 0.3333, 0.3333, 0.4855], ["Si", 0.5, 0.6667, 0.4855], ["Si", 0.5, 0.1667, 0.4855], ["Si", 0.6667, 0.5, 0.4855], ["Si", 0.8333, 0.8333, 0.4855], ["Si", 0.6667, 1.0, 0.4855], ["Si", 0.8333, 0.3333, 0.4855], ["Si", 0.0, 0.6667, 0.4855], ["Si", 0.0, 0.1667, 0.4855], ["C", 0.1667, 0.6667, 0.4718], ["C", 0.3333, 0.0, 0.4718], ["C", 0.1667, 0.1667, 0.4718], ["C", 0.3333, 0.5, 0.4718], ["C", 0.5, 0.8333, 0.4718], ["C", 0.5, 0.3333, 0.4718], ["C", 0.6667, 0.6667, 0.4718], ["C", 0.8333, 0.0, 0.4718], ["C", 0.6667, 0.1667, 0.4718], ["C", 0.8333, 0.5, 0.4718], ["C", 0.0, 0.8333, 0.4718], ["C", 0.0, 0.3333, 0.4718], ["Si", 0.1667, 0.6667, 0.4308], ["Si", 0.3333, 0.0, 0.4308], ["Si", 0.1667, 0.1667, 0.4308], ["Si", 0.3333, 0.5, 0.4308], ["Si", 0.5, 0.8333, 0.4308], ["Si", 0.5, 0.3333, 0.4308], ["Si", 0.6667, 0.6667, 0.4308], ["Si", 0.8333, 0.0, 0.4308], ["Si", 0.6667, 0.1667, 0.4308], ["Si", 0.8333, 0.5, 0.4308], ["Si", 0.0, 0.8333, 0.4308], ["Si", 0.0, 0.3333, 0.4308], ["C", 1.0, 0.5, 0.4173], ["C", 0.1667, 0.8333, 0.4173], ["C", 0.0, 0.0, 0.4173], ["C", 0.1667, 0.3333, 0.4173], ["C", 0.3333, 0.6667, 0.4173], ["C", 0.3333, 0.1667, 0.4173], ["C", 0.5, 0.5, 0.4173], ["C", 0.6667, 0.8333, 0.4173], ["C", 0.5, 1.0, 0.4173], ["C", 0.6667, 0.3333, 0.4173], ["C", 0.8333, 0.6667, 0.4173], ["C", 0.8333, 0.1667, 0.4173], ["Si", 1.0, 0.5, 0.3762], ["Si", 0.1667, 0.8333, 0.3762], ["Si", 0.0, 0.0, 0.3762], ["Si", 0.1667, 0.3333, 0.3762], ["Si", 0.3333, 0.6667, 0.3762], ["Si", 0.3333, 0.1667, 0.3762], ["Si", 0.5, 0.5, 0.3762], ["Si", 0.6667, 0.8333, 0.3762], ["Si", 0.5, 1.0, 0.3762], ["Si", 0.6667, 0.3333, 0.3762], ["Si", 0.8333, 0.6667, 0.3762], ["Si", 0.8333, 0.1667, 0.3762], ["C", 0.1667, 0.6667, 0.3625], ["C", 0.3333, 0.0, 0.3625], ["C", 0.1667, 0.1667, 0.3625], ["C", 0.3333, 0.5, 0.3625], ["C", 0.5, 0.8333, 0.3625], ["C", 0.5, 0.3333, 0.3625], ["C", 0.6667, 0.6667, 0.3625], ["C", 0.8333, 0.0, 0.3625], ["C", 0.6667, 0.1667, 0.3625], ["C", 0.8333, 0.5, 0.3625], ["C", 0.0, 0.8333, 0.3625], ["C", 0.0, 0.3333, 0.3625], ["H", 0.1667, 0.6667, 0.3393], ["H", 0.3333, 0.0, 0.3393], ["H", 0.1667, 0.1667, 0.3393], ["H", 0.3333, 0.5, 0.3393], ["H", 0.5, 0.8333, 0.3393], ["H", 0.5, 0.3333, 0.3393], ["H", 0.6667, 0.6667, 0.3393], ["H", 0.8333, 0.0, 0.3393], ["H", 0.6667, 0.1667, 0.3393], ["H", 0.8333, 0.5, 0.3393], ["H", 0.0, 0.8333, 0.3393], ["H", 0.0, 0.3333, 0.3393], ["Si", 0.0, 0.5043, 0.9996], ["Si", 0.1701, 0.8396, 0.9999], ["Si", 0.993, 0.9988, 0.0007], ["Si", 0.1651, 0.3328, 0.9993], ["Si", 0.3329, 0.6694, 0.0016], ["Si", 0.3353, 0.1691, 0.9984], ["Si", 0.5032, 0.5004, 0.0012], ["Si", 0.6669, 0.8336, 0.0007], ["Si", 0.5005, 0.0022, 0.9972], ["Si", 0.6697, 0.337, 0.9997], ["Si", 0.8375, 0.667, 0.0003], ["Si", 0.8302, 0.1657, 0.9992], ["C", 0.1665, 0.67, 0.0137], ["C", 0.3363, 0.0039, 0.0128], ["C", 0.1657, 0.1666, 0.0124], ["C", 0.3329, 0.4996, 0.0135], ["C", 0.5005, 0.8361, 0.0132], ["C", 0.5007, 0.3336, 0.0135], ["C", 0.6694, 0.6675, 0.0136], ["C", 0.8301, 0.0014, 0.0145], ["C", 0.6657, 0.1674, 0.0126], ["C", 0.8349, 0.5013, 0.0143], ["C", 0.0012, 0.8357, 0.0137], ["C", 0.9991, 0.3344, 0.0121], ["Si", 0.1663, 0.6674, 0.0547], ["Si", 0.3343, 0.0009, 0.0541], ["Si", 0.1668, 0.1668, 0.0542], ["Si", 0.333, 0.4995, 0.0548], ["Si", 0.5002, 0.8346, 0.0545], ["Si", 0.5, 0.3329, 0.0545], ["Si", 0.6674, 0.6668, 0.0548], ["Si", 0.8326, 0.0004, 0.055], ["Si", 0.6661, 0.1663, 0.0541], ["Si", 0.8336, 0.5001, 0.0548], ["Si", 0.0003, 0.8337, 0.0547], ["Si", 0.9996, 0.3334, 0.0541], ["C", 0.1667, 0.5, 0.0682], ["C", 0.3333, 0.8333, 0.0682], ["C", 0.1667, 1.0, 0.0682], ["C", 0.3333, 0.3333, 0.0682], ["C", 0.5, 0.6667, 0.0682], ["C", 0.5, 0.1667, 0.0682], ["C", 0.6667, 0.5, 0.0682], ["C", 0.8333, 0.8333, 0.0682], ["C", 0.6667, 1.0, 0.0682], ["C", 0.8333, 0.3333, 0.0682], ["C", 0.0, 0.6667, 0.0682], ["C", 0.0, 0.1667, 0.0682], ["Si", 0.1667, 0.5, 0.1093], ["Si", 0.3333, 0.8333, 0.1093], ["Si", 0.1667, 1.0, 0.1093], ["Si", 0.3333, 0.3333, 0.1093], ["Si", 0.5, 0.6667, 0.1093], ["Si", 0.5, 0.1667, 0.1093], ["Si", 0.6667, 0.5, 0.1093], ["Si", 0.8333, 0.8333, 0.1093], ["Si", 0.6667, 1.0, 0.1093], ["Si", 0.8333, 0.3333, 0.1093], ["Si", 0.0, 0.6667, 0.1093], ["Si", 0.0, 0.1667, 0.1093], ["C", 0.1667, 0.6667, 0.123], ["C", 0.3333, 0.0, 0.123], ["C", 0.1667, 0.1667, 0.123], ["C", 0.3333, 0.5, 0.123], ["C", 0.5, 0.8333, 0.123], ["C", 0.5, 0.3333, 0.123], ["C", 0.6667, 0.6667, 0.123], ["C", 0.8333, 0.0, 0.123], ["C", 0.6667, 0.1667, 0.123], ["C", 0.8333, 0.5, 0.123], ["C", 0.0, 0.8333, 0.123], ["C", 0.0, 0.3333, 0.123], ["Si", 0.1667, 0.6667, 0.164], ["Si", 0.3333, 0.0, 0.164], ["Si", 0.1667, 0.1667, 0.164], ["Si", 0.3333, 0.5, 0.164], ["Si", 0.5, 0.8333, 0.164], ["Si", 0.5, 0.3333, 0.164], ["Si", 0.6667, 0.6667, 0.164], ["Si", 0.8333, 0.0, 0.164], ["Si", 0.6667, 0.1667, 0.164], ["Si", 0.8333, 0.5, 0.164], ["Si", 0.0, 0.8333, 0.164], ["Si", 0.0, 0.3333, 0.164], ["C", 1.0, 0.5, 0.1775], ["C", 0.1667, 0.8333, 0.1775], ["C", 0.0, 0.0, 0.1775], ["C", 0.1667, 0.3333, 0.1775], ["C", 0.3333, 0.6667, 0.1775], ["C", 0.3333, 0.1667, 0.1775], ["C", 0.5, 0.5, 0.1775], ["C", 0.6667, 0.8333, 0.1775], ["C", 0.5, 1.0, 0.1775], ["C", 0.6667, 0.3333, 0.1775], ["C", 0.8333, 0.6667, 0.1775], ["C", 0.8333, 0.1667, 0.1775], ["Si", 1.0, 0.5, 0.2186], ["Si", 0.1667, 0.8333, 0.2186], ["Si", 0.0, 0.0, 0.2186], ["Si", 0.1667, 0.3333, 0.2186], ["Si", 0.3333, 0.6667, 0.2186], ["Si", 0.3333, 0.1667, 0.2186], ["Si", 0.5, 0.5, 0.2186], ["Si", 0.6667, 0.8333, 0.2186], ["Si", 0.5, 1.0, 0.2186], ["Si", 0.6667, 0.3333, 0.2186], ["Si", 0.8333, 0.6667, 0.2186], ["Si", 0.8333, 0.1667, 0.2186], ["C", 0.1667, 0.6667, 0.2323], ["C", 0.3333, 0.0, 0.2323], ["C", 0.1667, 0.1667, 0.2323], ["C", 0.3333, 0.5, 0.2323], ["C", 0.5, 0.8333, 0.2323], ["C", 0.5, 0.3333, 0.2323], ["C", 0.6667, 0.6667, 0.2323], ["C", 0.8333, 0.0, 0.2323], ["C", 0.6667, 0.1667, 0.2323], ["C", 0.8333, 0.5, 0.2323], ["C", 0.0, 0.8333, 0.2323], ["C", 0.0, 0.3333, 0.2323], ["H", 0.1667, 0.6667, 0.2555], ["H", 0.3333, 0.0, 0.2555], ["H", 0.1667, 0.1667, 0.2555], ["H", 0.3333, 0.5, 0.2555], ["H", 0.5, 0.8333, 0.2555], ["H", 0.5, 0.3333, 0.2555], ["H", 0.6667, 0.6667, 0.2555], ["H", 0.8333, 0.0, 0.2555], ["H", 0.6667, 0.1667, 0.2555], ["H", 0.8333, 0.5, 0.2555], ["H", 0.0, 0.8333, 0.2555], ["H", 0.0, 0.3333, 0.2555], ["O", 0.0003, 0.5162, 0.964], ["La", 0.7458, 0.2555, 0.6682], ["O", 0.6727, 0.8334, 0.9651], ["O", 0.1307, 0.388, 0.8874], ["O", 0.9814, 0.3114, 0.6834], ["O", 0.4548, 0.5725, 0.7696], ["O", 0.332, 0.6629, 0.9659], ["La", 0.3989, 0.1486, 0.7234], ["Ga", 0.8171, 0.8267, 0.7921], ["O", 0.6711, 0.3548, 0.6315], ["La", 0.4052, 0.8193, 0.9243], ["La", 0.488, 0.7289, 0.8132], ["Ga", 0.3354, 0.1023, 0.8653], ["O", 0.969, 0.9952, 0.9657], ["O", 0.2923, 0.2893, 0.739], ["O", 0.9831, 0.8084, 0.9167], ["O", 0.1479, 0.6053, 0.7342], ["O", 0.2279, 0.7501, 0.6825], ["O", 0.5543, 0.3443, 0.7733], ["O", 0.8205, 0.684, 0.6302], ["O", 0.9869, 0.256, 0.8291], ["Ga", 0.1729, 0.0615, 0.8042], ["O", 0.9272, 0.1614, 0.7441], ["La", 0.1239, 0.3583, 0.7231], ["O", 0.6753, 0.3454, 0.9646], ["O", 0.5899, 0.4563, 0.8994], ["O", 0.4437, 0.3188, 0.6821], ["La", 0.6896, 0.661, 0.9285], ["Ga", 0.3161, 0.7523, 0.7188], ["O", 0.3392, 0.9647, 0.8897], ["Ga", 0.1687, 0.6591, 0.6467], ["O", 0.737, 0.3285, 0.8066], ["La", 0.6512, 0.5312, 0.6691], ["O", 0.8274, 0.1585, 0.9632], ["O", 0.2617, 0.2707, 0.8009], ["O", 0.3336, 0.0725, 0.7853], ["O", 0.5019, 0.5036, 0.9651], ["Ga", 0.3398, 0.505, 0.951], ["La", 0.9267, 0.9685, 0.7224], ["Ga", 0.5819, 0.6892, 0.7395], ["Ga", 0.0265, 0.6921, 0.9437], ["O", 0.1598, 0.8145, 0.6287], ["O", 0.9834, 0.5333, 0.8515], ["O", 0.2527, 0.7372, 0.7943], ["O", 0.4615, 0.7096, 0.7117], ["O", 0.1725, 0.8456, 0.9641], ["O", 0.0059, 0.9615, 0.7829], ["O", 0.1694, 0.0017, 0.8417], ["La", 0.964, 0.3461, 0.9244], ["O", 0.7172, 0.8543, 0.7604], ["O", 0.0825, 0.4088, 0.7768], ["Ga", 0.1009, 0.5894, 0.7742], ["O", 0.8491, 0.6642, 0.9647], ["O", 0.8491, 0.1691, 0.6303], ["O", 0.5289, 0.0726, 0.6901], ["Ga", 0.8052, 0.9964, 0.942], ["La", 0.5404, 0.2386, 0.927], ["Ga", 0.9967, 0.186, 0.6569], ["La", 0.3758, 0.4531, 0.8761], ["O", 0.6715, 0.8288, 0.6303], ["O", 0.1266, 0.6536, 0.9139], ["O", 0.1655, 0.3233, 0.6308], ["O", 0.2557, 0.5094, 0.8329], ["La", 0.5372, 0.882, 0.6665], ["O", 0.0096, 0.5055, 0.6311], ["O", 0.7602, 0.314, 0.8986], ["La", 0.7914, 0.893, 0.8685], ["O", 0.3871, 0.9159, 0.7404], ["O", 0.9225, 0.5746, 0.7667], ["O", 0.804, 0.4688, 0.6918], ["O", 0.4722, 0.4788, 0.6311], ["O", 0.8223, 0.9931, 0.6766], ["La", 0.1891, 0.9763, 0.666], ["O", 0.3385, 0.1732, 0.9628], ["O", 0.7304, 0.6346, 0.8018], ["O", 0.4126, 0.5898, 0.9163], ["Ga", 0.5302, 0.1964, 0.8045], ["O", 0.5088, 0.0071, 0.6304], ["La", 0.7336, 0.4431, 0.8612], ["Ga", 0.3984, 0.3784, 0.7707], ["O", 0.9367, 0.8124, 0.6794], ["O", 0.3123, 0.2137, 0.893], ["Ga", 0.0655, 0.4227, 0.8543], ["O", 0.3208, 0.1618, 0.6295], ["Ga", 0.3641, 0.9177, 0.7791], ["La", 0.1367, 0.0574, 0.9293], ["O", 0.4886, 0.2299, 0.8417], ["O", 0.0043, 0.005, 0.6296], ["Ga", 0.1555, 0.359, 0.8076], ["O", 0.7154, 0.6632, 0.7193], ["O", 0.1573, 0.9646, 0.717], ["O", 0.9425, 0.0941, 0.9125], ["O", 0.3367, 0.6781, 0.6308], ["Ga", 0.8452, 0.8621, 0.6503], ["La", 0.9556, 0.6628, 0.716], ["Ga", 0.7487, 0.4869, 0.7863], ["O", 0.8357, 0.7066, 0.8671], ["Ga", 0.3173, 0.3073, 0.6523], ["O", 0.1724, 0.3426, 0.9624], ["La", 0.0804, 0.7638, 0.874], ["La", 0.817, 0.1411, 0.7889], ["O", 0.7543, 0.9211, 0.8178], ["O", 0.1475, 0.1815, 0.6778], ["O", 0.6655, 0.8762, 0.9114], ["O", 0.5464, 0.7026, 0.856], ["O", 0.4981, 0.9997, 0.9615], ["O", 0.5456, 0.0234, 0.7975]]}, "structure_after_r2scan": {"lattice_angstrom": [[9.228, 5.328, 0.0], [-9.228, 5.328, 0.0], [0.0, 0.0, 46.073]], "sites_fractional": [["Si", 0.9997, 0.4991, 0.5952], ["Si", 0.1661, 0.83, 0.5935], ["Si", 0.0004, 0.0009, 0.594], ["Si", 0.1684, 0.3345, 0.594], ["Si", 0.336, 0.6681, 0.5944], ["Si", 0.3322, 0.1639, 0.5941], ["Si", 0.4956, 0.4955, 0.5956], ["Si", 0.6653, 0.8302, 0.5939], ["Si", 0.5039, 0.0023, 0.5959], ["Si", 0.6672, 0.3367, 0.5964], ["Si", 0.8299, 0.6674, 0.5951], ["Si", 0.8359, 0.1656, 0.5948], ["C", 0.1671, 0.6645, 0.5808], ["C", 0.3341, 0.9983, 0.5816], ["C", 0.1664, 0.1667, 0.5808], ["C", 0.3336, 0.5007, 0.5812], ["C", 0.501, 0.8343, 0.5813], ["C", 0.4991, 0.3317, 0.5815], ["C", 0.6624, 0.6625, 0.581], ["C", 0.8329, 0.9982, 0.5809], ["C", 0.6696, 0.1696, 0.5823], ["C", 0.8343, 0.5019, 0.5821], ["C", 0.9997, 0.8334, 0.5814], ["C", 0.0008, 0.3333, 0.5814], ["Si", 0.1666, 0.6659, 0.54], ["Si", 0.3338, 0.9998, 0.5403], ["Si", 0.1664, 0.1665, 0.5399], ["Si", 0.3336, 0.5003, 0.5402], ["Si", 0.5001, 0.8335, 0.5403], ["Si", 0.5002, 0.3332, 0.5405], ["Si", 0.6653, 0.6652, 0.5402], ["Si", 0.8331, 0.9997, 0.54], ["Si", 0.6672, 0.1674, 0.5408], ["Si", 0.8334, 0.5003, 0.5407], ["Si", 0.9997, 0.8333, 0.5402], ["Si", 0.0, 0.3334, 0.5402], ["C", 0.1667, 0.5, 0.5266], ["C", 0.3333, 0.8333, 0.5266], ["C", 0.1667, 1.0, 0.5266], ["C", 0.3333, 0.3333, 0.5266], ["C", 0.5, 0.6667, 0.5266], ["C", 0.5, 0.1667, 0.5266], ["C", 0.6667, 0.5, 0.5266], ["C", 0.8333, 0.8333, 0.5266], ["C", 0.6667, 1.0, 0.5266], ["C", 0.8333, 0.3333, 0.5266], ["C", 0.0, 0.6667, 0.5266], ["C", 0.0, 0.1667, 0.5266], ["Si", 0.1667, 0.5, 0.4855], ["Si", 0.3333, 0.8333, 0.4855], ["Si", 0.1667, 1.0, 0.4855], ["Si", 0.3333, 0.3333, 0.4855], ["Si", 0.5, 0.6667, 0.4855], ["Si", 0.5, 0.1667, 0.4855], ["Si", 0.6667, 0.5, 0.4855], ["Si", 0.8333, 0.8333, 0.4855], ["Si", 0.6667, 1.0, 0.4855], ["Si", 0.8333, 0.3333, 0.4855], ["Si", 0.0, 0.6667, 0.4855], ["Si", 0.0, 0.1667, 0.4855], ["C", 0.1667, 0.6667, 0.4718], ["C", 0.3333, 0.0, 0.4718], ["C", 0.1667, 0.1667, 0.4718], ["C", 0.3333, 0.5, 0.4718], ["C", 0.5, 0.8333, 0.4718], ["C", 0.5, 0.3333, 0.4718], ["C", 0.6667, 0.6667, 0.4718], ["C", 0.8333, 0.0, 0.4718], ["C", 0.6667, 0.1667, 0.4718], ["C", 0.8333, 0.5, 0.4718], ["C", 0.0, 0.8333, 0.4718], ["C", 0.0, 0.3333, 0.4718], ["Si", 0.1667, 0.6667, 0.4308], ["Si", 0.3333, 0.0, 0.4308], ["Si", 0.1667, 0.1667, 0.4308], ["Si", 0.3333, 0.5, 0.4308], ["Si", 0.5, 0.8333, 0.4308], ["Si", 0.5, 0.3333, 0.4308], ["Si", 0.6667, 0.6667, 0.4308], ["Si", 0.8333, 0.0, 0.4308], ["Si", 0.6667, 0.1667, 0.4308], ["Si", 0.8333, 0.5, 0.4308], ["Si", 0.0, 0.8333, 0.4308], ["Si", 0.0, 0.3333, 0.4308], ["C", 1.0, 0.5, 0.4173], ["C", 0.1667, 0.8333, 0.4173], ["C", 0.0, 0.0, 0.4173], ["C", 0.1667, 0.3333, 0.4173], ["C", 0.3333, 0.6667, 0.4173], ["C", 0.3333, 0.1667, 0.4173], ["C", 0.5, 0.5, 0.4173], ["C", 0.6667, 0.8333, 0.4173], ["C", 0.5, 1.0, 0.4173], ["C", 0.6667, 0.3333, 0.4173], ["C", 0.8333, 0.6667, 0.4173], ["C", 0.8333, 0.1667, 0.4173], ["Si", 1.0, 0.5, 0.3762], ["Si", 0.1667, 0.8333, 0.3762], ["Si", 0.0, 0.0, 0.3762], ["Si", 0.1667, 0.3333, 0.3762], ["Si", 0.3333, 0.6667, 0.3762], ["Si", 0.3333, 0.1667, 0.3762], ["Si", 0.5, 0.5, 0.3762], ["Si", 0.6667, 0.8333, 0.3762], ["Si", 0.5, 1.0, 0.3762], ["Si", 0.6667, 0.3333, 0.3762], ["Si", 0.8333, 0.6667, 0.3762], ["Si", 0.8333, 0.1667, 0.3762], ["C", 0.1667, 0.6667, 0.3625], ["C", 0.3333, 0.0, 0.3625], ["C", 0.1667, 0.1667, 0.3625], ["C", 0.3333, 0.5, 0.3625], ["C", 0.5, 0.8333, 0.3625], ["C", 0.5, 0.3333, 0.3625], ["C", 0.6667, 0.6667, 0.3625], ["C", 0.8333, 0.0, 0.3625], ["C", 0.6667, 0.1667, 0.3625], ["C", 0.8333, 0.5, 0.3625], ["C", 0.0, 0.8333, 0.3625], ["C", 0.0, 0.3333, 0.3625], ["H", 0.1667, 0.6667, 0.3393], ["H", 0.3333, 0.0, 0.3393], ["H", 0.1667, 0.1667, 0.3393], ["H", 0.3333, 0.5, 0.3393], ["H", 0.5, 0.8333, 0.3393], ["H", 0.5, 0.3333, 0.3393], ["H", 0.6667, 0.6667, 0.3393], ["H", 0.8333, 0.0, 0.3393], ["H", 0.6667, 0.1667, 0.3393], ["H", 0.8333, 0.5, 0.3393], ["H", 0.0, 0.8333, 0.3393], ["H", 0.0, 0.3333, 0.3393], ["Si", 0.9988, 0.5023, 0.9998], ["Si", 0.1689, 0.838, 0.0001], ["Si", 0.9931, 0.9971, 0.001], ["Si", 0.164, 0.3312, 0.9996], ["Si", 0.332, 0.6679, 0.0018], ["Si", 0.3344, 0.1675, 0.9985], ["Si", 0.5022, 0.4989, 0.0017], ["Si", 0.6662, 0.832, 0.0008], ["Si", 0.4997, 0.0006, 0.9974], ["Si", 0.6684, 0.3357, 0.9998], ["Si", 0.8371, 0.6658, 0.0006], ["Si", 0.8296, 0.164, 0.9993], ["C", 0.1658, 0.6685, 0.0138], ["C", 0.3356, 0.0024, 0.0128], ["C", 0.1652, 0.1655, 0.0126], ["C", 0.3322, 0.4986, 0.0137], ["C", 0.4998, 0.8346, 0.0132], ["C", 0.4998, 0.3322, 0.0137], ["C", 0.6688, 0.6663, 0.0137], ["C", 0.8299, 1.0, 0.0145], ["C", 0.6653, 0.1662, 0.0126], ["C", 0.8338, 0.4997, 0.0144], ["C", 0.0007, 0.8344, 0.014], ["C", 0.9982, 0.3329, 0.0123], ["Si", 0.1662, 0.6672, 0.0547], ["Si", 0.3342, 0.0007, 0.054], ["Si", 0.1667, 0.1665, 0.0542], ["Si", 0.3328, 0.4992, 0.0548], ["Si", 0.5001, 0.8344, 0.0544], ["Si", 0.4998, 0.3325, 0.0545], ["Si", 0.6674, 0.6666, 0.0548], ["Si", 0.8324, 0.0001, 0.0549], ["Si", 0.666, 0.1661, 0.054], ["Si", 0.8333, 0.4998, 0.0548], ["Si", 0.0002, 0.8334, 0.0547], ["Si", 0.9993, 0.333, 0.0541], ["C", 0.1667, 0.5, 0.0682], ["C", 0.3333, 0.8333, 0.0682], ["C", 0.1667, 1.0, 0.0682], ["C", 0.3333, 0.3333, 0.0682], ["C", 0.5, 0.6667, 0.0682], ["C", 0.5, 0.1667, 0.0682], ["C", 0.6667, 0.5, 0.0682], ["C", 0.8333, 0.8333, 0.0682], ["C", 0.6667, 1.0, 0.0682], ["C", 0.8333, 0.3333, 0.0682], ["C", 0.0, 0.6667, 0.0682], ["C", 0.0, 0.1667, 0.0682], ["Si", 0.1667, 0.5, 0.1093], ["Si", 0.3333, 0.8333, 0.1093], ["Si", 0.1667, 1.0, 0.1093], ["Si", 0.3333, 0.3333, 0.1093], ["Si", 0.5, 0.6667, 0.1093], ["Si", 0.5, 0.1667, 0.1093], ["Si", 0.6667, 0.5, 0.1093], ["Si", 0.8333, 0.8333, 0.1093], ["Si", 0.6667, 1.0, 0.1093], ["Si", 0.8333, 0.3333, 0.1093], ["Si", 0.0, 0.6667, 0.1093], ["Si", 0.0, 0.1667, 0.1093], ["C", 0.1667, 0.6667, 0.123], ["C", 0.3333, 0.0, 0.123], ["C", 0.1667, 0.1667, 0.123], ["C", 0.3333, 0.5, 0.123], ["C", 0.5, 0.8333, 0.123], ["C", 0.5, 0.3333, 0.123], ["C", 0.6667, 0.6667, 0.123], ["C", 0.8333, 0.0, 0.123], ["C", 0.6667, 0.1667, 0.123], ["C", 0.8333, 0.5, 0.123], ["C", 0.0, 0.8333, 0.123], ["C", 0.0, 0.3333, 0.123], ["Si", 0.1667, 0.6667, 0.164], ["Si", 0.3333, 0.0, 0.164], ["Si", 0.1667, 0.1667, 0.164], ["Si", 0.3333, 0.5, 0.164], ["Si", 0.5, 0.8333, 0.164], ["Si", 0.5, 0.3333, 0.164], ["Si", 0.6667, 0.6667, 0.164], ["Si", 0.8333, 0.0, 0.164], ["Si", 0.6667, 0.1667, 0.164], ["Si", 0.8333, 0.5, 0.164], ["Si", 0.0, 0.8333, 0.164], ["Si", 0.0, 0.3333, 0.164], ["C", 1.0, 0.5, 0.1775], ["C", 0.1667, 0.8333, 0.1775], ["C", 0.0, 0.0, 0.1775], ["C", 0.1667, 0.3333, 0.1775], ["C", 0.3333, 0.6667, 0.1775], ["C", 0.3333, 0.1667, 0.1775], ["C", 0.5, 0.5, 0.1775], ["C", 0.6667, 0.8333, 0.1775], ["C", 0.5, 1.0, 0.1775], ["C", 0.6667, 0.3333, 0.1775], ["C", 0.8333, 0.6667, 0.1775], ["C", 0.8333, 0.1667, 0.1775], ["Si", 1.0, 0.5, 0.2186], ["Si", 0.1667, 0.8333, 0.2186], ["Si", 0.0, 0.0, 0.2186], ["Si", 0.1667, 0.3333, 0.2186], ["Si", 0.3333, 0.6667, 0.2186], ["Si", 0.3333, 0.1667, 0.2186], ["Si", 0.5, 0.5, 0.2186], ["Si", 0.6667, 0.8333, 0.2186], ["Si", 0.5, 1.0, 0.2186], ["Si", 0.6667, 0.3333, 0.2186], ["Si", 0.8333, 0.6667, 0.2186], ["Si", 0.8333, 0.1667, 0.2186], ["C", 0.1667, 0.6667, 0.2323], ["C", 0.3333, 0.0, 0.2323], ["C", 0.1667, 0.1667, 0.2323], ["C", 0.3333, 0.5, 0.2323], ["C", 0.5, 0.8333, 0.2323], ["C", 0.5, 0.3333, 0.2323], ["C", 0.6667, 0.6667, 0.2323], ["C", 0.8333, 0.0, 0.2323], ["C", 0.6667, 0.1667, 0.2323], ["C", 0.8333, 0.5, 0.2323], ["C", 0.0, 0.8333, 0.2323], ["C", 0.0, 0.3333, 0.2323], ["H", 0.1667, 0.6667, 0.2555], ["H", 0.3333, 0.0, 0.2555], ["H", 0.1667, 0.1667, 0.2555], ["H", 0.3333, 0.5, 0.2555], ["H", 0.5, 0.8333, 0.2555], ["H", 0.5, 0.3333, 0.2555], ["H", 0.6667, 0.6667, 0.2555], ["H", 0.8333, 0.0, 0.2555], ["H", 0.6667, 0.1667, 0.2555], ["H", 0.8333, 0.5, 0.2555], ["H", 0.0, 0.8333, 0.2555], ["H", 0.0, 0.3333, 0.2555], ["O", 0.9986, 0.5127, 0.9642], ["La", 0.7327, 0.2392, 0.6673], ["O", 0.6716, 0.8303, 0.9652], ["O", 0.1347, 0.3779, 0.8885], ["O", 0.9691, 0.2904, 0.6837], ["O", 0.4544, 0.5484, 0.7713], ["O", 0.3304, 0.6593, 0.966], ["La", 0.3943, 0.125, 0.7243], ["Ga", 0.8156, 0.7989, 0.7942], ["O", 0.6711, 0.3515, 0.6316], ["La", 0.4124, 0.8153, 0.9247], ["La", 0.4889, 0.7103, 0.8137], ["Ga", 0.3411, 0.0861, 0.8653], ["O", 0.97, 0.9914, 0.9659], ["O", 0.2933, 0.2716, 0.7394], ["O", 0.9844, 0.8016, 0.9162], ["O", 0.1477, 0.5745, 0.734], ["O", 0.2225, 0.7322, 0.6834], ["O", 0.5538, 0.3194, 0.7733], ["O", 0.8173, 0.6805, 0.6303], ["O", 0.9896, 0.234, 0.8304], ["Ga", 0.1728, 0.0383, 0.8047], ["O", 0.916, 0.1308, 0.7449], ["La", 0.1144, 0.3244, 0.7235], ["O", 0.6721, 0.3438, 0.9647], ["O", 0.592, 0.447, 0.8998], ["O", 0.4497, 0.3143, 0.6822], ["La", 0.6855, 0.6495, 0.9296], ["Ga", 0.3135, 0.7251, 0.719], ["O", 0.3491, 0.9516, 0.89], ["Ga", 0.1685, 0.6561, 0.6463], ["O", 0.739, 0.3031, 0.8059], ["La", 0.6565, 0.5285, 0.67], ["O", 0.8275, 0.1548, 0.9632], ["O", 0.2617, 0.2468, 0.8016], ["O", 0.3329, 0.0482, 0.7859], ["O", 0.4998, 0.5012, 0.9657], ["Ga", 0.338, 0.5012, 0.9513], ["La", 0.899, 0.9292, 0.7225], ["Ga", 0.5777, 0.6648, 0.741], ["Ga", 0.0274, 0.6878, 0.9439], ["O", 0.1617, 0.8138, 0.6293], ["O", 0.986, 0.5146, 0.8526], ["O", 0.2509, 0.71, 0.7943], ["O", 0.4628, 0.6891, 0.7125], ["O", 0.1698, 0.8436, 0.9643], ["O", 0.0024, 0.9365, 0.785], ["O", 0.1737, 0.9814, 0.8424], ["La", 0.9669, 0.3419, 0.9251], ["O", 0.7063, 0.8254, 0.7639], ["O", 0.0782, 0.3805, 0.7773], ["Ga", 0.1, 0.5619, 0.7739], ["O", 0.8496, 0.6632, 0.965], ["O", 0.852, 0.1661, 0.6305], ["O", 0.5231, 0.0594, 0.6916], ["Ga", 0.8079, 0.9914, 0.9424], ["La", 0.5411, 0.2269, 0.9275], ["Ga", 0.0162, 0.2074, 0.6537], ["La", 0.3774, 0.4394, 0.8771], ["O", 0.668, 0.826, 0.6296], ["O", 0.1297, 0.6474, 0.9148], ["O", 0.1759, 0.3324, 0.6301], ["O", 0.2572, 0.4877, 0.8332], ["La", 0.5285, 0.8643, 0.6664], ["O", 0.0098, 0.502, 0.6311], ["O", 0.7612, 0.3043, 0.8994], ["La", 0.7964, 0.8773, 0.8693], ["O", 0.3734, 0.8876, 0.7405], ["O", 0.9247, 0.5527, 0.7656], ["O", 0.8029, 0.4564, 0.6917], ["O", 0.4767, 0.4792, 0.6314], ["O", 0.7768, 0.936, 0.6805], ["La", 0.1788, 0.9721, 0.6663], ["O", 0.3364, 0.1703, 0.9629], ["O", 0.735, 0.6063, 0.8031], ["O", 0.4139, 0.5823, 0.9167], ["Ga", 0.5321, 0.1726, 0.8045], ["O", 0.5154, 0.0071, 0.631], ["La", 0.7355, 0.4309, 0.861], ["Ga", 0.3984, 0.3548, 0.7714], ["O", 0.9338, 0.8, 0.6788], ["O", 0.3166, 0.1973, 0.8929], ["Ga", 0.0677, 0.4029, 0.8546], ["O", 0.3193, 0.1568, 0.6296], ["Ga", 0.3603, 0.8919, 0.7794], ["La", 0.1364, 0.049, 0.9295], ["O", 0.4936, 0.2113, 0.8417], ["O", 0.9976, 0.0043, 0.6306], ["Ga", 0.1564, 0.3361, 0.808], ["O", 0.72, 0.6495, 0.7216], ["O", 0.149, 0.9491, 0.717], ["O", 0.9447, 0.0879, 0.9131], ["O", 0.3365, 0.6755, 0.6307], ["Ga", 0.8372, 0.854, 0.6504], ["La", 0.967, 0.6463, 0.7149], ["Ga", 0.7511, 0.4615, 0.7853], ["O", 0.8426, 0.6904, 0.8662], ["Ga", 0.329, 0.3077, 0.6521], ["O", 0.1704, 0.3406, 0.9628], ["La", 0.0835, 0.7479, 0.874], ["La", 0.8169, 0.1156, 0.7899], ["O", 0.7563, 0.8993, 0.8195], ["O", 0.1529, 0.1868, 0.6767], ["O", 0.6694, 0.8683, 0.9115], ["O", 0.5468, 0.6812, 0.8566], ["O", 0.4977, 0.9975, 0.9614], ["O", 0.5427, 0.9965, 0.7977]]}, "definitions": "The barrier for holes is the channel's valence edge less the insulator's, and that for electrons is the insulator's conduction edge less the channel's. By our own rule, the glass's valence edge passes over one filled level for every 20 anions, which in oxides usually puts it 0.2 to 0.7 eV under the highest, and with nitrogen can put it further. Its conduction edge passes over up to as many empty levels that are spread over fewer than ten atoms.", "run_times": ["r²SCAN and HSE06 on the channel's crystal (8 atoms): 8 s on 16 vCPUs (Intel Xeon).", "melt, quench and vibrations of the glass with PET-MAD, 6 runs (105 atoms): 1,977 to 2,139 s each on 4 vCPUs (AMD EPYC).", "r²SCAN relaxation of the glass in the DFT code, 6 runs (105 atoms): 121 to 1,697 s each on 16 vCPUs (AMD EPYC).", "levels of the glass in the DFT code, once with HSE06 and twice with dielectric-dependent PBE0, 6 runs (105 atoms): 342 to 593 s each on 16 vCPUs (AMD EPYC, Intel Xeon).", "melt and quench of the insulator on the channel with PET-MAD, 10 runs (275 atoms): 693 to 1,661 s each on 16 vCPUs (AMD EPYC, Intel Xeon).", "r²SCAN relaxation of the stack in the DFT code, 10 runs (371 atoms): 341 to 852 s each on 16 vCPUs (AMD EPYC, Intel Xeon)."]}